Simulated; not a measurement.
{"formula": "Mg2CoAuN", "space_group": "P4/mmm", "property": "magnetic ground state among collinear orders", "method": {"name": "r²SCAN", "program": "dft", "known_error": "On metals of V to Ni other than oxides and halides in our tests, it told rightly whether a magnet has a net moment or is an antiferromagnet in 82 of 96, made strong magnets' net moments 14% too large on average, and gave moments to 13 of 22 that have no magnetic order. Its competing phases and elements may have used any of our builds. Put on one zero, their energies agreed within 0.13 meV per atom in nine of ten, but about one magnetic run in fifty ended in another state."}, "notes": ["The moments are spins alone, and a site's is that within a sphere whose radius is about 0.4 of its atom's shortest bond.", "The values with spin–orbit coupling rest on a further run, with no atom moved and the spins started along c. All the others leave it out.", "Plain r²SCAN's moments in the antiferromagnetic metals that we tested were about right where the measured ones are large, but 1 to 2 μB too high where those are about 2 μB or less. Plain r²SCAN also gives moments, small or large, to many metals that have no magnetic order.", "r²SCAN puts the magnetic metals Cr, Fe and Co too low in energy beside many of their compounds, so this crystal's energy above the hull may be too high."], "caution": "Some of these results are doubtful; see the notes after them.", "values": {"magnetic_order": "antiferromagnetic", "kind_of_order_is_decided_in_this_method": true, "net_moment_μB_per_formula_unit": 0.0, "site_moments_μB": {"Co": [1.68, -1.68], "N": [0.18, -0.18]}, "with_spin_orbit": {"sizes_of_spin_moments_μB": {"Co": 1.68, "N": 0.18}}, "without_it_on_the_same_k_points": {"sizes_of_spin_moments_μB": {"Co": 1.68, "N": 0.18}}, "list_of_orders": [{"order": "the ground state's order (spins opposed in none of the Co–Co pairs at 3.68 Å and all at 4.30 Å)", "energy_meV_per_magnetic_atom": -68}, {"order": "parallel spins", "energy_meV_per_magnetic_atom": 0}, {"order": "spins opposed in half of the Co–Co pairs at 3.68 Å and none at 4.30 Å", "energy_meV_per_magnetic_atom": 66}, {"order": "spins opposed in all of the Co–Co pairs at 3.68 Å and all at 4.30 Å", "energy_meV_per_magnetic_atom": 114}]}, "structure": {"cell": {"a": 4.315, "c": 3.667}, "sites": [["Mg", "2e", 0, 0.5, 0.5], ["Co", "1a", 0, 0, 0], ["Au", "1c", 0.5, 0.5, 0], ["N", "1b", 0, 0, 0.5]], "relaxed_in": "r²SCAN", "starting_structure": "a calculated one from the Alexandria database"}, "ground_state": {"method": "r²SCAN", "program": "dft", "energy_above_hull_meV_per_atom": 143}, "notes_on_the_results": {"notes": ["By their coarse meshes of k-points, the list's energies can be several meV off.", "Spins are parallel out to 3.67 Å, and opposed in all of the Co–Co pairs at 4.31 Å and in all at 5.66 Å. The spins form alternating (110) layers, 3.1 Å apart. The pairs that N bridges at over 140° are Co–N–Co at 3.67 Å (180°), all parallel.", "This is the lowest state found from eight collinear starts. The list's distances and energies, per Co, are from rougher runs with fewer k-points, on the structure relaxed from parallel spins. With the two compared states relaxed and with the full k-points, this state lies 71 meV per Co below parallel spins. The list leaves out further states, from +130 up."]}}